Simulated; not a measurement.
{"formula": "BaAg2SeS", "space_group": "I4cm", "property": "effective masses", "method": {"name": "r²SCAN+rVV10 without spin–orbit coupling or phonons, as the bare bands' conductivity masses, averaged over each edge's carriers at 300 K", "program": "The DFT code and BoltzTraP2 26.3.1", "known_error": "In our tests against HSE06 with spin–orbit coupling, r²SCAN's mean masses were 8% off for the electrons of 12 semiconductors and 13% off for the holes of nine, which were mostly too light."}, "notes": ["A carrier's mass is the harmonic mean over directions.", "The distance to the next band is the least at one k-point, among the states within 0.1 eV of the edge.", "Coordinates of k are in the reciprocal axes of the conventional cell.", "The remaining notes are on the crystal's structure and ground state.", "r²SCAN+rVV10 puts Cu's and Ag's filled d levels too high, so such a compound's gap is typically 0.6 to 1.1 eV too narrow, and can close."], "structure": {"cell": {"a": 6.479, "c": 12.807}, "sites": [["Ag", "8c", 0.1612, 0.6612, 0], ["Ba", "4a", 0, 0, 0.2119], ["Se", "4b", 0.5, 0, 0.1787], ["S", "4a", 0, 0, 0.449]], "relaxed_in": "r²SCAN+rVV10", "starting_structure": "a calculated one from the Alexandria database"}, "values": {"electron_mass_mₑ": 0.21, "electron_masses_by_direction_mₑ": {"in the ab plane": 0.18, "along c": 0.3}, "electron_density_of_states_mass_mₑ": 0.21, "effective_density_of_conduction_states_at_300_K_per_cm3": 2.3e+18, "conduction_bottom_at": "Γ", "distance_to_the_next_conduction_band_eV": 0.85, "hole_mass_mₑ": 1.7, "hole_masses_by_direction_mₑ": {"in the ab plane": 1.5, "along c": 2.5}, "hole_density_of_states_mass_mₑ": 4.8, "effective_density_of_valence_states_at_300_K_per_cm3": 2.6e+20, "valence_top_at": "near k = (0.36, 0, 1)", "distance_to_the_next_valence_band_eV": 0.0}, "ground_state": {"method": "r²SCAN+rVV10", "program": "dft", "energy_above_hull_meV_per_atom": 79, "magnetic_order": "none"}, "run_times": {"this_property": ["r²SCAN+rVV10 single point with band energies, 2 runs (10 atoms, 32 k-points): 23 s (bands at 27 k-points) and 29 s (bands at 51 k-points) on 4 vCPUs (AMD EPYC).", "r²SCAN+rVV10 single point with band energies, 4 runs (10 atoms, 32 k-points): from 20 s to 40 s (both of those: bands at 320 k-points) on 16 vCPUs (AMD EPYC), summing to 1.9 min.", "BoltzTraP2, band interpolation and Boltzmann transport (10 atoms, 4 bands, 450 irreducible k-points): 10 s on 4 vCPUs (AMD EPYC).", "Together these used 35 vCPU-minutes."]}}